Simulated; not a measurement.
{"formula": "ZnS2", "space_group": "Pa-3", "property": "relaxed structure and ground state", "method": {"name": "PBEsol", "program": "dft", "in_general": "The crystal is relaxed with density functional theory in a plane-wave PAW code, using PBEsol, a GGA functional, with spin. DFT starts from a learned potential's guess (PET-MAD or PET-OMat) where that lies near the starting structure, and from the starting structure too where the guess goes far. A few collinear magnetic orders are tried wherever a moment survives, and the relaxation keeps the starting symmetry unless such an order lowers it. All this is at 0 K, for perfectly ordered crystals, without zero-point energy, spin–orbit coupling, a Hubbard U or long-range dispersion forces."}, "structure": {"cell": {"a": 5.889}, "sites": [["Zn", "4a", 0, 0, 0], ["S", "8c", 0.3983, 0.3983, 0.3983]], "relaxed_in": "PBEsol", "starting_structure": "a calculated one from the Materials Project", "before_relaxation": {"space_group": "Pa-3", "cell": {"a": 5.945}, "sites": [["Zn", "4a", 0, 0, 0], ["S", "8c", 0.3998, 0.3998, 0.3998]]}}, "values": {"volume_Å3_per_atom": 17.02, "density_g_per_cm3": 4.21, "formation_energy_eV_per_atom": -0.437, "band_gap_eV": 1.3, "least_direct_gap_eV": 1.47, "magnetic_order": "none"}, "notes_on_the_results": {"notes": ["Relaxed ZnS₂: space group Pa-3, 12 atoms in the primitive cell, 17.02 Å³ per atom, 4.21 g/cm³", "Neighbours: Zn has 6 S at 2.49 Å [ZnS₆ octahedron, angles 87 to 93°]. S has 1 S at 2.08 Å and 3 Zn at 2.49 Å.", "Formation energy: −0.437 eV per atom, from hcp Zn (space group P6_3/mmc) and orthorhombic S₈ (space group Fddd).", "Magnetism: no moments survive from a start with parallel spins.", "Band gap (PBEsol): 1.30 eV, indirect, from Γ to a point near k = (0.23, 0.23, 0.23). The least direct gap is 1.47 eV, at Γ. Here k is in the reciprocal axes of the conventional cell."]}, "run_times": {"this_calculation": ["PBEsol single point, 2 runs (12 atoms): 4 s (250 k-points) and 5 s (54 k-points, spin-polarised) on 4 vCPUs.", "PBEsol relaxation (12 atoms, 54 k-points, 5 steps): 4 s on 4 vCPUs (AMD EPYC).", "PBEsol single point with band energies, 2 runs (12 atoms, 54 k-points): 4 s (bands at 9 k-points) and 6 s (bands at 32 k-points) on 4 vCPUs (Intel Xeon).", "Together these used 92 vCPU-seconds."]}}